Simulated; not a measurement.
{"formula": "Pd3Zn", "space_group": "I4/mmm", "property": "orbital make-up of the electronic states", "method": {"name": "r²SCAN, with Löwdin's projections of the states", "program": "our DFT code", "known_error": "In our tests on 61 crystals, our DFT code and VASP agreed within 0.05 eV on a centre and 1 point on a share nine times in ten, but another choice of orbitals often changes a share by 10 to 60% of itself, and typically moves a centre by 0.1 eV, or by 0.3 for an early metal's d and 0.7 for a metal's p."}, "notes": ["Our DFT code projects the states on free atoms' orbitals, made orthogonal by Löwdin's method, and our own script averages over energy, so counts and shares are approximate.", "A shell's centre is the mean energy of the middle 80% of its filled states, over all its element's atoms, and its marks are the means around their 10% and 90% points. Its count includes its share of the bonds, so a formally empty shell has one too.", "In our tests against measurement (in arXiv:1505.05245 and arXiv:2007.11150), r²SCAN put the d states of Zn and Cd 1.6 to 3.2 eV too high.", "Energies are from the Fermi level, and states are counted down to −12 eV, or −17 for Zn 3d. A shell may have gaps between its marks, so its centre is a mean and needn't be a level. Weight in a distant band can pull a mark far out, and the centre too.", "Densities of states are of both spins, and are converged to about 5%, except beside narrow peaks and in dips. Those at the Fermi level are averaged over about 0.1 eV, so beside a steep edge they take in its tail.", "The rest of the states lies in shells that aren't named, such as most elements' outer s, or in no orbital, as between the atoms. Most metals' empty p shells aren't projected on, so their neighbours' counts and shares take in part of that weight."], "structure": {"cell": {"a": 3.9, "c": 7.643}, "sites": [["Pd", "2a", 0, 0, 0], ["Pd", "4d", 0, 0.5, 0.25], ["Zn", "2b", 0, 0, 0.5]], "relaxed_in": "r²SCAN", "starting_structure": "a calculated one from the Materials Project"}, "values": {"filled_shells": {"Pd 4d": {"electrons_per_atom": 9.4, "centre_eV": -2.6, "lower_mark_eV": -4.6, "upper_mark_eV": -0.7}, "Zn 3d": {"electrons_per_atom": 10.0, "centre_eV": -7.02, "lower_mark_eV": -7.1, "upper_mark_eV": -6.4}}, "states_at_the_fermi_level_per_eV_per_atom": 0.56, "mean_states_per_eV_per_atom_in_ranges_from_the_fermi_level": {"−1.5 to 0 eV": 1.37, "−0.3 to 0 eV": 1.1, "0 to 0.3 eV": 0.53, "0 to 1.5 eV": 0.32}, "shares_at_the_fermi_level_percent": {"Pd 4d": 80, "the rest": 19}, "states_at_the_fermi_level_per_eV_per_atom_of_its_element": {"Pd 4d": 0.61, "Zn 3d": 0.006}}, "ground_state": {"method": "r²SCAN", "program": "our DFT code", "energy_above_hull_meV_per_atom": 24, "magnetic_order": "none"}, "notes_on_the_results": {"notes": ["Within 1.5 eV of the Fermi level the density of states, per eV and atom and averaged over about 0.1 eV, is highest (2.05) at −1.30 eV. Within 1.5 eV of the Fermi level it is lowest (0.23) at the upper end of that range."]}, "run_times": {"this_property": ["Our DFT code, r²SCAN single point with density of states (4 atoms, 10×10×10 k-mesh, 19×19×19 k-mesh for the density of states): 19 s on 4 vCPUs (AMD EPYC)."]}}